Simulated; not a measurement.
{"title": "On α-AlF₃(01-12) with one added AlF₃ unit, one Al atom takes 2 C₂H₅ in exchange for the surface's halide", "sort": "ligand exchange", "process": "A model of a step in thermal atomic layer etching. Materials and reagents are varied systematically, so this pair needn't be a known or workable etch.", "surface": "α-AlF₃(01-12) with one added AlF₃ unit. The reacting atom is the added Al. It starts with 5 F as neighbours, of which 1 F is terminal.", "notation": "Each energy is that of its equation's right side less the left, so it's negative where energy is released. What isn't in square brackets is a gas.", "series": [{"series": "On fluorides and fluorinated surfaces, a metal atom takes 2 C₂H₅ in exchange for the surface's halide", "what_changes": "the surface", "here": "α-AlF₃(01-12) with one added AlF₃ unit"}, {"series": "On surfaces of AlF₃, a metal atom takes 2 C₂H₅ in exchange for the surface's halide", "what_changes": "the face or the site", "here": "α-AlF₃(01-12) with one added AlF₃ unit"}, {"series": "On α-AlF₃(01-12) with one added AlF₃ unit, one Al atom takes 2 of an anionic ligand in exchange for the surface's halide", "what_changes": "the ligand", "here": "C₂H₅"}, {"series": "On α-AlF₃(01-12) with one added AlF₃ unit, one Al atom takes one C₂H₅ after another", "what_changes": "their number", "here": 2}], "method": {"slab": "The slab was cut from the crystal, at r²SCAN+rVV10's lattice, as a stoichiometric and nonpolar one whose ending the learned potential PET-MAD chose. Both its sides were relaxed in r²SCAN+rVV10 before its lowest atoms were held. One formula unit was then put on top, in the lowest place that the potential found, as a model of a rough surface. For this record DFT relaxed all but the 56 held atoms of the slab's 196 (Al₄₉F₁₄₇), in a periodic cell of 13.87 by 13.87 Å at 88° (1.92 nm²) that is 32.5 Å high.", "dft": "Plane-wave PAW DFT in our DFT code, with a cutoff of 570 eV (around which the plane waves fade out), the Γ point alone, Gaussian smearing of 0.02 eV and a dipole correction. Each gas is one molecule in a box, at the same cutoff. Structures were converged on r²SCAN+rVV10's own forces, to 0.03 eV/Å unless a doubt says otherwise, by our optimiser, in which a learned potential only chooses the next point. Each energy is then a single point with a search for lower electronic states, magnetic ones included. The values in HSE06-D3(BJ), rev-vdW-DF2, RPBE and ωB97M-V are such single points on r²SCAN+rVV10's structures, and not those methods' own minima or saddles. RPBE has no dispersion term, so can put a state that dispersion binds, as it does a large adsorbed molecule, far too high.", "search": "Each changed surface was searched with the potential PET-MAD-S 1.6, learned from r²SCAN without spin, with D3(BJ) added, in 144 to 480 relaxations from random starts, short hot dynamics, ligands placed anew and hops of anions. Only forms in which every ligand is whole and bonded to the reacting atom, and no other metal atom has moved by over 1.6 Å, were counted. Those counts include a deeper search, from new starts and with more moves of anions, for the surface with 2 C₂H₅ on its Al atom and 2 F fewer and the surface without its Al atom and 3 F. The vacancy was also searched without the limit on moves, which gained 0.1 eV at most. Molecules' shapes and spins were searched with the learned potential OrbMol-v2. DFT relaxed the lowest one or few of each, and its own lowest is given. A lower form may exist.", "crystal": "The bulk crystal is AlF₃ in the space group R-3c, relaxed in r²SCAN+rVV10, with a 5×5×5 mesh of k-points."}, "known_errors": ["This sort missed our check against the temperatures at which chlorosilanes and TiCl₄ begin to etch fluoride powders, which tests only an order. Over 17 cases, the energy of an atom's whole removal from one flat face in r²SCAN+rVV10 put 28 of 38 like pairs (74%) in the measured order, where the mark was 75% and chance gives 50%. Those cases rest on seven slabs, and no other ligand or sort of surface was tested.", "A search with twice the effort and another seed led DFT to a form of one of the changed surfaces over 0.1 eV lower in 11 of 46 repeated cases (by up to 1.33 eV). Those repeats were made without any deeper search. On halides, slabs with 1.5 to 2.1 times the atoms changed 12 cases' energies by 0.076 eV on average (2.1% of their mean size), and by at most 0.22. VASP, on the same structures and where it found the same total moments, changed 26 cases' energies by 0.035 eV on average (1.3% of their mean size), and by at most 0.18. A finer k-mesh changed 24 cases' energies by 0.007 eV on average (0.2% of their mean size), and by at most 0.08.", "With two or more ligands on the atom, one search alone can miss a far lower form. ", "Molecules and crystals passed our check of the changes between like cases, against measured or tabulated enthalpies, which include the vibrations that these energies lack. r²SCAN+rVV10's mean errors, with their shares of the enthalpies' mean size, were 0.17 eV (5%) for 19 sublimations of halides, 0.10 eV (9%) for 13 gaseous dimers and adducts, 0.31 eV (33%) for 9 gas reactions that each exchange two to four F for Cl (half of it from InF₃ alone) and 0.33 eV (35%) for 4 reactions that form gaseous acetylacetonates. In the first two groups its values mostly lie above the enthalpies. On r²SCAN+rVV10's structures the four shares were 4, 8, 50 and 52% in HSE06-D3(BJ); 11, 10, 39 and 46% in rev-vdW-DF2; 43, 42, 41 and 53% in RPBE; 4, 5, 35 and 24% in ωB97M-V.", "Energies are electronic ones, extrapolated to no smearing, with no zero-point, thermal or entropy terms and no spin–orbit coupling. They hold for this slab and coverage, and the slab's size wasn't varied for this case.", "These are differences between minima. No barrier was calculated, nor any decomposition of the ligands, and each gas is the one written molecule, though some would condense or form larger ones."], "values": [{"quantity": "energy to take up the last ligand from its acid", "definition": "[the surface with 1 C₂H₅ on its Al atom and 1 F fewer] + C₂H₆ → [the surface with 2 C₂H₅ on its Al atom and 2 F fewer] + HF", "eV": {"r²SCAN+rVV10": 2.46, "HSE06-D3(BJ)": 2.29, "rev-vdW-DF2": 2.27, "RPBE": 2.52, "ωB97M-V": 2.36}, "agreement": "The 4 methods with dispersion agree on the sign, and span 0.19 eV, or 8% of r²SCAN+rVV10's value. RPBE, without dispersion, has the same sign as r²SCAN+rVV10."}, {"quantity": "energy for the atom to leave with its ligands", "definition": "[the surface with 2 C₂H₅ on its Al atom and 2 F fewer] → [the surface without its Al atom and 3 F] + AlF(C₂H₅)₂", "eV": {"r²SCAN+rVV10": 3.11, "HSE06-D3(BJ)": 2.85, "rev-vdW-DF2": 2.59, "RPBE": 1.24, "ωB97M-V": 2.99}, "agreement": "The 4 methods with dispersion agree on the sign, and span 0.52 eV, or 17% of r²SCAN+rVV10's value. RPBE, without dispersion, has the same sign as r²SCAN+rVV10."}, {"quantity": "energy for the atom to leave as its plain halide", "definition": "[the starting surface] → [the surface without its Al atom and 3 F] + AlF₃", "eV": {"r²SCAN+rVV10": 3.51, "HSE06-D3(BJ)": 3.19, "rev-vdW-DF2": 2.85, "RPBE": 1.82, "ωB97M-V": 3.32}, "agreement": "The 4 methods with dispersion agree on the sign, and span 0.66 eV, or 19% of r²SCAN+rVV10's value. RPBE, without dispersion, has the same sign as r²SCAN+rVV10."}, {"quantity": "energy of the whole removal from this site", "definition": "[the starting surface] + 2 C₂H₆ → [the surface without its Al atom and 3 F] + AlF(C₂H₅)₂ + 2 HF", "eV": {"r²SCAN+rVV10": 7.52, "HSE06-D3(BJ)": 6.94, "rev-vdW-DF2": 6.66, "RPBE": 5.61, "ωB97M-V": 7.2}, "agreement": "The 4 methods with dispersion agree on the sign, and span 0.86 eV, or 11% of r²SCAN+rVV10's value. RPBE, without dispersion, has the same sign as r²SCAN+rVV10."}, {"quantity": "energy of the whole removal from the bulk crystal", "definition": "[one Al atom's share of the bulk crystal] + 2 C₂H₆ → AlF(C₂H₅)₂ + 2 HF", "eV": {"r²SCAN+rVV10": 7.44, "HSE06-D3(BJ)": 6.88, "rev-vdW-DF2": 6.64, "RPBE": 5.61, "ωB97M-V": 7.13}, "agreement": "The 4 methods with dispersion agree on the sign, and span 0.80 eV, or 11% of r²SCAN+rVV10's value. RPBE, without dispersion, has the same sign as r²SCAN+rVV10."}, {"quantity": "dimerisation energy of the product", "definition": "2 AlF(C₂H₅)₂ → (AlF(C₂H₅)₂)₂", "eV": {"r²SCAN+rVV10": -2.04, "HSE06-D3(BJ)": -1.92, "rev-vdW-DF2": -1.75, "RPBE": -1.28, "ωB97M-V": -1.96}, "agreement": "The 4 methods with dispersion agree on the sign, and span 0.29 eV, or 14% of r²SCAN+rVV10's value. RPBE, without dispersion, has the same sign as r²SCAN+rVV10."}, {"quantity": "energy to take up the last ligand from another reagent", "definition": "[the surface with 1 C₂H₅ on its Al atom and 1 F fewer] + Zn(C₂H₅)₂ → [the surface with 2 C₂H₅ on its Al atom and 2 F fewer] + ZnF(C₂H₅)", "eV": {"r²SCAN+rVV10": 1.14, "HSE06-D3(BJ)": 1.07, "rev-vdW-DF2": 1.0, "RPBE": 1.24, "ωB97M-V": 1.09}, "agreement": "The 4 methods with dispersion agree on the sign, and span 0.14 eV, or 12% of r²SCAN+rVV10's value. RPBE, without dispersion, has the same sign as r²SCAN+rVV10."}, {"quantity": "energy of the whole removal from this site by that reagent", "definition": "[the starting surface] + 2 Zn(C₂H₅)₂ → [the surface without its Al atom and 3 F] + AlF(C₂H₅)₂ + 2 ZnF(C₂H₅)", "eV": {"r²SCAN+rVV10": 4.88, "HSE06-D3(BJ)": 4.5, "rev-vdW-DF2": 4.13, "RPBE": 3.05, "ωB97M-V": 4.67}, "agreement": "The 4 methods with dispersion agree on the sign, and span 0.75 eV, or 15% of r²SCAN+rVV10's value. RPBE, without dispersion, has the same sign as r²SCAN+rVV10."}], "notes": ["In the search for the surface with 2 C₂H₅ on its Al atom and 2 F fewer, the learned potential met a form 0.19 eV below its own lowest, in which a ligand was no longer bonded to the reacting atom, and which DFT didn't calculate. That form was passed over, so the state may be metastable.", "With 2 C₂H₅, the Al atom has moved 2.3 Å from its site."], "states": {"about": "All of these are r²SCAN+rVV10's, unless a key names another method. An atom's number is its place in the cell, and a bonded neighbour is any atom within about 1.3 times the sum of the covalent radii. A slab's gap and edges are those of the whole thin slab at its k-points, surface states and underside included, so they aren't the material's own. Where a molecule has no bound empty level, its LUMO is a state of its box. The dipole is the whole cell's, and is positive where its positive end is on top. Numbers differ from state to state. Positions are those of the reacting atom, its ligands and their bonded neighbours, or of the atoms around a vacancy, with the vacuum along +z.", "each": [{"state": "the starting surface", "formula": "Al₄₉F₁₄₇", "bonded_neighbours_Å": {"Al193": "F195 1.63, F181 1.83, F196 1.84, F194 1.84, F183 1.85"}, "bonds_that_tie_it_to_the_surface_Å": {"Al193": [1.83, 1.84, 1.84, 1.85]}, "bader_charges_e": {"Al193": 2.64}, "gap_eV": {"r²SCAN+rVV10": 6.67, "HSE06-D3(BJ)": 8.11}, "band_edges_from_the_vacuum_eV": {"r²SCAN+rVV10": {"highest_filled": -9.94, "lowest_empty": -3.27}, "HSE06-D3(BJ)": {"highest_filled": -11.13, "lowest_empty": -3.02}}, "dipole_e_Å": 0.18, "positions_Å": "F181 3.50 0.83 16.38; F183 1.04 3.36 16.57; Al193 2.30 2.06 16.99; F194 1.07 0.82 16.41; F195 2.34 2.02 18.61; F196 3.59 3.25 16.41"}, {"state": "the surface with 1 C₂H₅ on its Al atom and 1 F fewer", "formula": "Al₄₉C₂H₅F₁₄₆", "other_starts_relaxed_by_dft_lie_higher_by_eV": [0.43, 0.52], "bonded_neighbours_Å": {"Al193": "F181 1.85, F195 1.88, F194 1.88, F183 1.89, C196 1.92"}, "bonds_that_tie_it_to_the_surface_Å": {"Al193": [1.85, 1.88, 1.88, 1.89]}, "ligands'_bonds_to_metal_atoms_Å": ["C₂H₅: C196–Al193 1.92"], "rise_from_its_starting_place_Å": 0.07, "bader_charges_e": {"Al193": 2.55, "C196": -0.71, "sum over the ligands": -0.72}, "gap_eV": {"r²SCAN+rVV10": 4.58, "HSE06-D3(BJ)": 5.54}, "dipole_e_Å": 0.63}, {"state": "the surface with 2 C₂H₅ on its Al atom and 2 F fewer", "formula": "Al₄₉C₄H₁₀F₁₄₅", "other_starts_relaxed_by_dft_lie_higher_by_eV": [0.12, 0.13], "bonded_neighbours_Å": {"Al193": "F194 1.81, F181 1.85, C195 1.94, C202 1.97"}, "bonds_that_tie_it_to_the_surface_Å": {"Al193": [1.81, 1.85]}, "ligands'_bonds_to_metal_atoms_Å": ["C₂H₅: C195–Al193 1.94", "C₂H₅: C202–Al193 1.97"], "rise_from_its_starting_place_Å": 0.65, "bader_charges_e": {"Al193": 2.45, "C195": -0.71, "C202": -0.7, "sum over the ligands": -1.47}, "gap_eV": {"r²SCAN+rVV10": 3.84, "HSE06-D3(BJ)": 4.72}, "band_edges_from_the_vacuum_eV": {"r²SCAN+rVV10": {"highest_filled": -6.62, "lowest_empty": -2.79}, "HSE06-D3(BJ)": {"highest_filled": -7.25, "lowest_empty": -2.53}}, "dipole_e_Å": 0.68, "positions_Å": "Al42 3.70 -3.07 14.61; F181 3.55 0.59 16.51; Al193 2.31 -0.19 17.63; F194 1.00 0.04 16.40; C195 2.04 1.10 19.05; C196 2.20 2.57 18.61; H197 2.73 0.88 19.87; H198 1.04 0.96 19.48; H199 1.49 2.85 17.84; H200 3.21 2.76 18.22; H201 2.06 3.26 19.44; C202 2.79 -2.07 17.97; C203 4.02 -2.78 17.38; H204 2.94 -2.05 19.06; H205 1.90 -2.69 17.84; H206 4.82 -2.13 17.03; H207 3.72 -3.50 16.58; H208 4.48 -3.48 18.08"}, {"state": "C₂H₆", "formula": "C₂H₆", "bonded_neighbours_Å": {"H1": "C2 1.09"}, "bader_charges_e": {"H1": -0.02, "C2": 0.06}}, {"state": "HF", "formula": "HF", "bonded_neighbours_Å": {"H1": "F2 0.92"}, "bader_charges_e": {"H1": 0.72, "F2": -0.72}}, {"state": "the surface without its Al atom and 3 F", "formula": "Al₄₈F₁₄₄", "bonded_neighbours_Å": {"F180": "Al35 1.66", "F192": "Al45 1.66", "Al45": "F192 1.66, F173 1.84, F169 1.84, F182 1.85, F174 1.86, F168 1.90", "Al34": "F150 1.73, F173 1.76, F149 1.76, F148 1.76, F152 1.76", "Al47": "F146 1.73, F65 1.75, F169 1.76, F145 1.76, F175 1.76", "F182": "Al16 1.76, Al45 1.85", "Al16": "F101 1.73, F102 1.75, F100 1.76, F182 1.76, F103 1.76"}, "gap_eV": {"r²SCAN+rVV10": 6.76, "HSE06-D3(BJ)": 8.2}, "dipole_e_Å": 0.0, "positions_Å": "Al16 -2.95 3.88 14.53; Al34 3.98 3.88 14.53; Al45 0.55 3.86 14.92; Al47 0.38 0.41 14.53; F180 3.59 0.81 16.50; F182 -1.21 4.09 14.41; F192 0.24 4.27 16.49"}, {"state": "AlF(C₂H₅)₂", "formula": "AlC₄H₁₀F", "bonded_neighbours_Å": {"Al1": "F2 1.66, C3 1.95, C10 1.95"}, "bader_charges_e": {"Al1": 2.39, "F2": -0.89, "C3": -0.71, "C10": -0.71}, "homo_lumo_gap_eV": {"r²SCAN+rVV10": 5.49, "HSE06-D3(BJ)": 6.07}, "positions_Å": "Al1 7.94 8.82 8.05; F2 7.64 7.51 7.08; C3 8.34 10.51 7.17; C4 8.61 11.69 8.12; H5 7.51 10.75 6.50; H6 9.19 10.36 6.50; H7 7.76 11.89 8.77; H8 8.83 12.61 7.57; H9 9.47 11.50 8.77; C10 7.86 8.53 9.97; C11 7.52 7.10 10.42; H12 7.14 9.24 10.40; H13 8.82 8.84 10.40; H14 8.25 6.38 10.05; H15 6.55 6.79 10.04; H16 7.50 7.01 11.51"}, {"state": "AlF₃", "formula": "AlF₃", "bonded_neighbours_Å": {"Al1": "F4 1.63, F3 1.63, F2 1.63"}, "bader_charges_e": {"Al1": 2.6, "F4": -0.87}}, {"state": "(AlF(C₂H₅)₂)₂", "formula": "Al₂C₈H₂₀F₂", "bonded_neighbours_Å": {"Al1": "F18 1.83, F2 1.83, C10 1.95, C3 1.95", "Al17": "F18 1.83, F2 1.83, C26 1.95, C19 1.95"}, "bader_charges_e": {"Al1": 2.44, "Al17": 2.44, "F18": -0.92, "C26": -0.69}}, {"state": "Zn(C₂H₅)₂", "formula": "ZnC₄H₁₀", "bonded_neighbours_Å": {"Zn1": "C2 1.93, C9 1.93"}, "bader_charges_e": {"Zn1": 0.78, "C9": -0.31}}, {"state": "ZnF(C₂H₅)", "formula": "ZnC₂H₅F", "bonded_neighbours_Å": {"Zn1": "F2 1.74, C3 1.90"}, "bader_charges_e": {"Zn1": 0.99, "F2": -0.72, "C3": -0.27}}]}, "run_times": ["r²SCAN+rVV10 relaxation in our DFT code, with the learned potential PET-MAD choosing the steps, 9 runs (192 to 208 atoms): 91 to 461 s each on 16 vCPUs (AMD EPYC, Intel Xeon).", "r²SCAN+rVV10 single point in our DFT code, with a search for lower electronic states, 9 runs (192 to 208 atoms): 101 to 162 s each on 16 vCPUs (AMD EPYC, Intel Xeon).", "search for low forms with the learned potential PET-MAD and D3(BJ), 7 runs (192 to 208 atoms): 1,867 to 7,269 s each on 16 vCPUs (AMD EPYC, Intel Xeon).", "search for low forms with the learned potential PET-MAD and D3(BJ) (196 atoms): 4,768 s on 32 vCPUs (AMD EPYC).", "rev-vdW-DF2 single point in our DFT code, with a search for lower electronic states, 5 runs (192 to 208 atoms): 75 to 117 s each on 16 vCPUs (AMD EPYC).", "RPBE single point in our DFT code, with a search for lower electronic states, 5 runs (192 to 208 atoms): 63 to 136 s each on 16 vCPUs (AMD EPYC, Intel Xeon).", "HSE06-D3(BJ) single point in our DFT code, with a search for lower electronic states, 2 runs (196 to 202 atoms): 17 to 20 s each on one H200.", "ωB97M-V single point in our DFT code, with a search for lower electronic states, 2 runs (196 to 202 atoms): 52 to 53 s each on one H200.", "HSE06-D3(BJ) single point in our DFT code, with a search for lower electronic states, 3 runs (192 to 208 atoms): 418 to 772 s each on 16 vCPUs (AMD EPYC).", "a run of our DFT code that needed more memory (208 atoms): 1,194 s on 16 vCPUs (Intel Xeon 6975P-C).", "ωB97M-V single point in our DFT code, with a search for lower electronic states (208 atoms): 1,415 s on 32 vCPUs (AMD EPYC).", "search for a molecule's low forms with the learned potential OrbMol-v2, 7 runs (2 to 31 atoms): 11 to 212 s each on 8 vCPUs (AMD EPYC, Intel Xeon).", "r²SCAN+rVV10 relaxation of a molecule in our DFT code, with the learned potential OrbMol-v2 choosing the steps, 7 runs (2 to 32 atoms): 12 to 97 s each on 16 vCPUs (AMD EPYC).", "r²SCAN+rVV10 single point of a molecule in our DFT code, with a search for lower electronic states, 6 runs (2 to 16 atoms): 29 to 80 s each on 8 vCPUs (AMD EPYC).", "rev-vdW-DF2 single point of a molecule in our DFT code, with a search for lower electronic states, 6 runs (2 to 16 atoms): 18 to 55 s each on 8 vCPUs (AMD EPYC).", "RPBE single point of a molecule in our DFT code, with a search for lower electronic states, 6 runs (2 to 16 atoms): 9 to 28 s each on 8 vCPUs (AMD EPYC).", "HSE06-D3(BJ) single point of a molecule in our DFT code, with a search for lower electronic states, 3 runs (2 to 8 atoms): 19 to 24 s each on 8 vCPUs (AMD EPYC).", "ωB97M-V single point of a molecule in our DFT code, with a search for lower electronic states, 3 runs (2 to 8 atoms): 63 to 66 s each on 8 vCPUs (AMD EPYC).", "ωB97M-V single point in our DFT code, with a search for lower electronic states, 2 runs (192 atoms): 1,727 to 2,219 s each on 16 vCPUs (AMD EPYC).", "HSE06-D3(BJ) single point of a molecule in our DFT code, with a search for lower electronic states, 3 runs (9 to 16 atoms): 10 to 19 s each on one H200.", "ωB97M-V single point of a molecule in our DFT code, with a search for lower electronic states, 3 runs (9 to 16 atoms): 15 to 24 s each on one H200.", "r²SCAN+rVV10 single point of a molecule in our DFT code, with a search for lower electronic states (32 atoms): 60 s on 16 vCPUs (AMD EPYC).", "rev-vdW-DF2 single point of a molecule in our DFT code, with a search for lower electronic states (32 atoms): 95 s on 16 vCPUs (Intel Xeon).", "RPBE single point of a molecule in our DFT code, with a search for lower electronic states (32 atoms): 47 s on 16 vCPUs (AMD EPYC 9755).", "HSE06-D3(BJ) single point of a molecule in our DFT code, with a search for lower electronic states (32 atoms): 167 s on 16 vCPUs (AMD EPYC 9755).", "ωB97M-V single point of a molecule in our DFT code, with a search for lower electronic states (32 atoms): 483 s on 16 vCPUs (AMD EPYC 9755).", "r²SCAN+rVV10 single point of the bulk crystal in our DFT code, with a search for lower electronic states (8 atoms): 4 s on 16 vCPUs (AMD EPYC).", "rev-vdW-DF2 single point of the bulk crystal in our DFT code, with a search for lower electronic states (8 atoms): 4 s on 16 vCPUs (AMD EPYC).", "RPBE single point of the bulk crystal in our DFT code, with a search for lower electronic states (8 atoms): 3 s on 16 vCPUs (AMD EPYC).", "HSE06-D3(BJ) single point of the bulk crystal in our DFT code, with a search for lower electronic states (8 atoms): 42 s on 16 vCPUs (AMD EPYC).", "ωB97M-V single point of the bulk crystal in our DFT code, with a search for lower electronic states (8 atoms): 23 s on one H200."]}